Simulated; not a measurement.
{"formula": "BaAg2Te2", "space_group": "Pnma", "property": "large polarons", "method": {"name": "r²SCAN+rVV10, by Fröhlich's model and Feynman's solution of it, from the band masses, the Born charges and the vibrations at Γ, with the response to a field in r²SCAN", "program": "our DFT code", "known_error": "In our tests on six simple semiconductors and halides, the electrons' coupling lay within 20% of the value that follows from measurements in five (listed by Devreese, arXiv:cond-mat/0004497) and was half of it in CuCl (whose measured phonon we took from memory), and holes, edges of d or f bands and compounds of Pb, Bi or Po weren't tested."}, "notes": ["Spin–orbit coupling is left out. Where an edge is made of the levels of Te, other than s levels, it can change that carrier's mass severalfold, and the other values change with the mass.", "Masses are in electron masses, at the polar phonons' energy from each band edge, and α is the Fröhlich coupling. The model leaves out short-range forces, which can trap a carrier whatever its α.", "The remaining notes are on the crystal's structure and ground state.", "r²SCAN+rVV10 puts Cu's and Ag's filled d levels too high, so such a compound's gap is typically 0.6 to 1.1 eV too narrow, and can close.", "With spin–orbit coupling a gap in r²SCAN+rVV10 is usually too narrow, so it needn't be nearer the real one than the gap without."], "caution": "Some of these results are doubtful; see the notes after them.", "values": {"electron_frohlich_coupling": 0.837, "electron_polaron_binding_meV": 12, "electron_polaron_mass_m_e": 0.35, "hole_frohlich_coupling": 1.07, "hole_polaron_binding_meV": 16, "hole_polaron_mass_m_e": 0.53, "mean_longitudinal_polar_phonon_meV": 15}, "structure": {"cell": {"a": 10.908, "b": 4.602, "c": 11.824}, "sites": [["Ag", "4c", 0.0566, 0.25, 0.0816], ["Ag", "4c", 0.0574, 0.25, 0.5475], ["Ba", "4c", 0.2543, 0.25, 0.8066], ["Te", "4c", 0.3149, 0.25, 0.5196], ["Te", "4c", 0.4794, 0.25, 0.1886]], "relaxed_in": "r²SCAN+rVV10", "starting_structure": "a calculated one from the Materials Project"}, "ground_state": {"method": "r²SCAN+rVV10", "program": "our DFT code", "energy_above_hull_meV_per_atom": 0, "magnetic_order": "none"}, "notes_on_the_results": {"notes": ["ε∞ is 9.10 and ε₀ is 16.0, and 1/ε∞ − 1/ε₀, as a mean over directions, is 0.0473. The longitudinal polar modes that screen most lie between 10 and 18 meV.", "Electrons, at Γ: the conductivity mass is 0.29, and α uses ⟨√m⟩² = 0.33. Summed over the polar modes, α is 0.84, and with a mean phonon of 15 meV the length √(ħ/2mω) is 28.1 Å. The polaron is bound by 12.4 meV, and its mass is 0.35. With the band's anisotropy, the coupling is taken to add to the polaron's mass as α = 0.95 would in a round band. By direction and band, the masses run from about 0.16 to 0.63 or more, so one mass stands for them only roughly.", "Holes, at Γ: the conductivity mass is 0.40, and α uses ⟨√m⟩² = 0.55. Summed over the polar modes, α is 1.07, and with a mean phonon of 15 meV the length √(ħ/2mω) is 21.7 Å. The polaron is bound by 16.0 meV, and its mass is 0.53. With the band's anisotropy, the coupling is taken to add to the polaron's mass as α = 1.52 would in a round band. By direction and band, the masses run from about 0.16 to 1.8 or more, so one mass stands for them only roughly.", "The lowest vibration at Γ, at 5 cm⁻¹, is too near zero to tell whether the crystal would distort.", "With so narrow a calculated gap, ε∞ and a light band's mass can be far off, and the polarons' values with them.", "The remaining notes are on the crystal's structure and ground state.", "An estimate puts this formula's other structure higher. It rests on a stored DFT result in VASP's r²SCAN+rVV10, shifted by a fit to the scale of our DFT code's r²SCAN+rVV10. Only the shift depends on a structure that a learned potential relaxed.", "The ground state's band edges weren't searched for again with spin–orbit coupling, so its gap with that may be too wide."]}, "run_times": {"this_property": ["Our DFT code, r²SCAN+rVV10 finite-difference Γ-point phonons with their ground state (20 atoms, 40 k-points): 4.5 min on 16 vCPUs (AMD EPYC).", "Our DFT code, r²SCAN DFPT permittivity and Born charges with their ground state (20 atoms, 40 k-points, 160-point k-mesh for the density and further k-points of its own for the field's response): 7.4 min on 16 vCPUs (AMD EPYC).", "Our DFT code, r²SCAN+rVV10 single point with band energies (20 atoms, 20 k-points, bands at 56 k-points): 25 s on 16 vCPUs (AMD EPYC).", "Together these used 3.3 vCPU-hours."]}}